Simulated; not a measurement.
{"formula": "Al5C3N", "space_group": "P6_3mc", "property": "relaxed structure and formation energy", "method": {"name": "r²SCAN", "program": "dft", "known_error": "On alloys and other crystals with few anions or none in our tests, it missed measured formation enthalpies by 0.05 eV per atom and volumes by 1.5% on average. Its competing phases and elements may have used one too. Put on one zero, their energies agreed within 0.13 meV per atom in nine of ten, but about one magnetic run in fifty ended in another state."}, "notes": ["The hull is built from a list of measured and predicted phases of these elements, in the same method. Most of those were relaxed by a learned potential and then loosely by DFT, which in a few left the potential's cell as it was.", "A label such as Al1 counts that element's sites, in the structure's order.", "The formation energy is relative to fcc Al, graphite and N₂ molecules.", "A real form can lie above another if it is made at high pressure or temperature. DFT can also misrank two forms, as r²SCAN puts rutile above anatase, and hcp Co above bcc.", "The gap in r²SCAN is typically 20 to 30% too narrow, by our tests."], "values": {"formation_energy_eV_per_atom": -0.479, "energy_above_hull_meV_per_atom": 55, "cohesive_energy_eV_per_atom": 5.54, "band_gap_eV": 1.15, "gap_is_direct": false, "least_direct_gap_eV": 1.93, "density_g_per_cm3": 3.02, "volume_Å3_per_atom": 11.29, "magnetic_order": "none", "dimensions_of_bonding": 3, "is_polar": true, "nearest_neighbours_Å": {"Al–N": 1.84, "Al–C": 1.89}, "neighbours": {"Al1": "4 C (3 at 1.94 and 1 at 2.14 Å) and 3 Al at 2.64 Å [AlC₄ tetrahedron, uneven bonds, angles 102 to 116°]", "Al2": "1 C at 1.95 Å and 3 N at 2.01 Å [AlCN₃ tetrahedron]", "Al3": "4 C (3 at 1.92 and 1 at 2.23 Å) and 3 Al at 2.64 Å [AlC₄, with angles of 99 and 118°]", "Al4": "1 N at 1.84 Å and 3 C at 2.11 Å [AlNC₃ tetrahedron, angles 102 to 116°]", "Al5": "4 C (1 at 1.89 and 3 at 2.18 Å) [AlC₄ tetrahedron, uneven bonds, angles 98 to 119°]", "C1": "5 Al (3 at 1.92, 1 at 1.95 and 1 at 2.14 Å)", "C2": "6 Al (3 at 2.11 and 3 at 2.18 Å)", "C3": "5 Al (1 at 1.89, 3 at 1.94 and 1 at 2.23 Å)", "N": "4 Al (1 at 1.84 and 3 at 2.01 Å)"}, "lowest_mixture_of_other_formulas": [{"formula": "Al4C3", "space_group": "R-3m", "share_of_atoms": 0.778, "formation_energy_eV_per_atom": -0.22, "structure_is_from": "the Materials Project"}, {"formula": "AlN", "space_group": "P6_3mc", "share_of_atoms": 0.222, "formation_energy_eV_per_atom": -1.631, "structure_is_from": "the Materials Project"}], "energy_above_that_mixture_meV_per_atom": 55}, "measured": ["Measured at an unlisted temperature: a = 3.281 Å and c = 21.670 Å (Jeffrey and Wu, Acta Crystallographica 20, 538, 1966; COD 2310415). The relaxed volume is 0.5% larger. In the measured cell, the relaxed fractional coordinates put every atom within 0.17 Å of its measured place. One Al atom's nearest N in the measured crystal lies at 1.99 Å, and in the relaxed one those two lie 1.84 Å apart. One Al atom's nearest C in the measured crystal lies at 2.02 Å, and in the relaxed one those two lie 1.95 Å apart. Either the calculation or the measurement may be at fault, since published coordinates are often much less sure than the cell.", "Measured on Al5C3N (alloy, P63/mmc): band gap 2.2 eV.", "Measured: density 3.039 g/cm³ (X-ray density, X-ray diffraction).", "Measured: volume 11.22 Å³/atom (diffraction)."], "structure": {"cell": {"a": 3.289, "c": 21.682}, "sites": [["Al", "2a", 0, 0, 0], ["Al", "2a", 0, 0, 0.1883], ["Al", "2b", "1/3", "2/3", 0.0846], ["Al", "2b", "1/3", "2/3", 0.3028], ["Al", "2b", "1/3", "2/3", 0.8946], ["C", "2a", 0, 0, 0.0985], ["C", "2a", 0, 0, 0.3455], ["C", "2b", "1/3", "2/3", 0.9817], ["N", "2b", "1/3", "2/3", 0.218]], "relaxed_in": "r²SCAN", "before_relaxation": {"source": "a measured one from the Crystallography Open Database", "space_group": "P6_3mc", "cell": {"a": 3.281, "c": 21.67}, "sites": [["Al", "2a", 0, 0, 0], ["Al", "2a", 0, 0, 0.19], ["Al", "2b", "1/3", "2/3", 0.084], ["Al", "2b", "1/3", "2/3", 0.3], ["Al", "2b", "1/3", "2/3", 0.89], ["C", "2a", 0, 0, 0.097], ["C", "2a", 0, 0, 0.345], ["C", "2b", "1/3", "2/3", 0.978], ["N", "2b", "1/3", "2/3", 0.208]]}}, "notes_on_the_results": {"notes": ["DFT reaches this structure both by itself and after a learned potential has taken the relaxation's first steps. No distortion of lower symmetry was looked for, except any that an order of spins or orbitals brings, so the crystal may be unstable against one.", "Through its 1 to 4 C and 0 to 3 N, each Al shares edges with 0 to 3 Al, and corners with 10 to 13 Al (Al–C/N–Al 98 to 180°).", "Another structure of this formula, one from the Materials Project in space group P6_3/mmc, lies 9 meV per atom below the crystal. That structure has a formation energy of −0.488 eV per atom and 11.1 Å³ per atom, and is listed with 18 atoms in its primitive cell. On its own mesh of k-points, that structure's gap is 1.9 eV in r²SCAN.", "The relaxed crystal is itself among the listed phases, one from the Materials Project, and the Materials Project or the COD lists a sample in its space group.", "No moments survive from a start with parallel spins.", "The band gap is indirect, from Γ to M. The least direct gap lies at M."]}, "run_times": {"relaxation_and_ground_state": ["r²SCAN single point, 3 runs (18 atoms): from 7 s (242 k-points) to 10 s (98 k-points, spin-polarised) on 4 vCPUs (AMD EPYC), summing to 25 s.", "r²SCAN relaxation, 2 runs (18 atoms, 98 k-points): 7 s (5 steps) and 8 s (6 steps) on 4 vCPUs (AMD EPYC).", "r²SCAN single point with band energies, 3 runs (18 atoms, 98 k-points): from 8 s (bands at 53 k-points) to 22 s (bands at 19 k-points) on 4 vCPUs, summing to 46 s.", "Together these used 5.7 vCPU-minutes."]}}